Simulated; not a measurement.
{"formula": "AcBiV2O8", "space_group": "I-4m2", "property": "spin–orbit splittings at the band edges", "method": {"name": "r²SCAN with spin–orbit coupling", "program": "dft", "known_error": "In our tests on 11 semiconductors with no atom heavier than tellurium, r²SCAN's split-off energies were typically 5% under the measured ones (in Carrier and Wei, arXiv:cond-mat/0403409), while its gaps are usually too narrow, and its spin splittings have had only one test against measurement (Sakano et al., arXiv:1205.3005)."}, "notes": ["The bands, and so the gap, were made self-consistent with spin–orbit coupling, with no atom moved.", "Coordinates of k are in the reciprocal axes of the conventional cell.", "The remaining notes are on the crystal's structure and ground state.", "With spin–orbit coupling a gap in r²SCAN is usually too narrow, so it needn't be nearer the real one than the gap without."], "structure": {"cell": {"a": 7.485, "c": 6.577}, "sites": [["Bi", "2a", 0, 0, 0], ["Ac", "2c", 0, 0.5, 0.25], ["V", "2b", 0, 0, 0.5], ["V", "2d", 0, 0.5, 0.75], ["O", "8i", 0.1729, 0, 0.6705], ["O", "8i", 0.3193, 0, 0.0895]], "relaxed_in": "r²SCAN", "starting_structure": "a guess, made by putting other elements into another crystal's structure, and relaxing or resizing it with learned potentials"}, "values": {"r²SCAN_gap_without_the_coupling_eV": 3.59, "r²SCAN_gap_with_the_coupling_eV": 3.23, "valence_top_at": "zone-boundary point k = (0.5, 0.5, 0.5)", "conduction_bottom_at": "near k = (0.06, 0.05, 0.55)", "valence_spin_splitting_meV": 51, "conduction_spin_splitting_meV": 30}, "ground_state": {"method": "r²SCAN", "program": "dft", "energy_above_hull_meV_per_atom": 20, "magnetic_order": "none"}, "notes_on_the_results": {"notes": ["Without the coupling, neither edge is a threefold level that lies clear of the other bands, so no split-off energy is given.", "Spins at the valence edge: the band's two branches lie 51 meV apart, with their spins along [0 0 1]. The edge is a valley away from the k-points at which time reversal makes them meet, so it has no linear coefficient. Of such points the band comes nearest to the edge at the zone-boundary point k = (0.5, 0, 0.5), 88 meV lower, near which its branches part by 2αk, with α of 0.29 eV Å along [0 1 0] and next to nothing across it.", "Spins at the conduction edge: the band's two branches lie 30 meV apart. The edge is a valley away from the k-points at which time reversal makes them meet, so it has no linear coefficient. Of such points the band comes nearest to the edge at the zone-boundary point k = (0.5, 0, 0.5), 112 meV higher, near which its branches part by 2αk, with α of 0.25 eV Å along [0 1 0], 0.21 roughly along [3 0 −1], and next to nothing at right angles to both.", "The remaining notes are on the crystal's structure and ground state.", "Without spin–orbit coupling, a wide gap in r²SCAN of an oxide of Bi is typically within about 10% of the measured edge of absorption."]}, "run_times": {"this_property": ["r²SCAN+SOC single point with band energies (12 atoms, 45 k-points, with a search for the band edges over many further k-points): 2.8 min on 16 vCPUs (Intel Xeon)."]}}